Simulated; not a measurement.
{"formula": "Cs2Al2O(AsO4)2", "space_group": "P-1", "property": "effective masses", "method": {"name": "r²SCAN without spin–orbit coupling or phonons, as the bare bands' conductivity masses, averaged over each edge's carriers at 300 K", "program": "The DFT code and BoltzTraP2 26.3.1", "known_error": "We have no test on bands as narrow as its holes', whose masses depend strongly on the functional, and whose real carriers often hop as small polarons, while in our tests the electrons' masses of 12 semiconductors were 8% off HSE06's."}, "notes": ["A carrier's mass is the harmonic mean over directions.", "The distance to the next band is the least at one k-point, among the states within 0.1 eV of the edge.", "Coordinates of k are in the reciprocal axes of the conventional cell.", "The remaining notes are on the crystal's structure and ground state.", "The gap in r²SCAN is typically 20 to 30% too narrow, by our tests."], "values": {"electron_mass_mₑ": 0.49, "electron_masses_by_direction_mₑ": {"at 13° from the normal to the bc plane": 0.47, "at 23° from the normal to the ac plane": 0.49, "at 18° from [01−1]": 0.53}, "electron_density_of_states_mass_mₑ": 0.49, "effective_density_of_conduction_states_at_300_K_per_cm3": 8.5e+18, "conduction_bottom_at": "Γ", "distance_to_the_next_conduction_band_eV": 1.62, "hole_mass_mₑ": 13, "hole_masses_by_direction_mₑ": {"at 21° from [1−10]": 8.5, "along [110]": 13, "normal to the ab plane": 28}, "hole_density_of_states_mass_mₑ": 15, "effective_density_of_valence_states_at_300_K_per_cm3": 1.4e+21, "valence_top_at": "zone-boundary point k = (−0.5, 0.5, 0.5)", "distance_to_the_next_valence_band_eV": 0.01}, "structure": {"cell": {"a": 5.028, "b": 7.25, "c": 8.212, "alpha": 95.26, "beta": 107.07, "gamma": 108.25}, "sites": [["Cs", "2i", 0.2141, 0.801, 0.6538], ["Al", "2i", 0.1659, 0.2329, 0.9751], ["As", "2i", 0.375, 0.6481, 0.2253], ["O", "1a", 0, 0, 0], ["O", "2i", 0.0431, 0.6805, 0.1926], ["O", "2i", 0.2887, 0.3984, 0.1777], ["O", "2i", 0.4017, 0.2492, 0.5745], ["O", "2i", 0.5075, 0.7516, 0.0736]], "relaxed_in": "r²SCAN", "starting_structure": "a calculated one from the Materials Cloud three-dimensional crystals database, as copied in the data set Massive Atomic Diversity"}, "ground_state": {"method": "r²SCAN", "program": "dft", "energy_above_hull_meV_per_atom": 0, "magnetic_order": "none"}, "run_times": {"this_property": ["r²SCAN single point with band energies, 5 runs (15 atoms, 45 k-points): from 8 s (bands at 186 k-points) to 17 s (bands at 320 k-points) on 16 vCPUs (AMD EPYC), summing to 62 s.", "BoltzTraP2, band interpolation and Boltzmann transport (15 atoms, 7 bands, 564 irreducible k-points): 9 s on 4 vCPUs (AMD EPYC).", "Together these used 17 vCPU-minutes."]}}